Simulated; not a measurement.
{"formula": "CuMn4PaS8", "space_group": "R3m", "property": "band gap", "method": {"name": "HSE06, without phonons or spin–orbit coupling", "program": "dft", "known_error": "In our tests HSE06 and r²SCAN disagreed on which magnets are half-metals, as on Co₂MnSi and Co₂FeSi, and we have no test of one spin's gap against measurement."}, "notes": ["HSE06 exaggerates a metal's splitting of the spins, and can make a half-metal of one that really has no such gap, or no moments.", "The calculation keeps the crystal's symmetry, so it could miss a gap that needs orbitals or charges to order, or atoms to pair.", "The remaining notes are on the crystal's structure and ground state.", "Few compounds of Pa have been made, so a missing competing phase is likelier than usual.", "Without a U, r²SCAN can turn an insulating sulfide or selenide with moments into a metal, as r²SCAN did GaV₄S₈ in our tests, though most such metals had no gap in HSE06 either.", "r²SCAN can give a metal moments that are too large, or that the real one lacks, and can choose the wrong order."], "values": {"band_gap_eV": 0.0, "gap_of_one_spin_eV": 2.26}, "structure": {"cell": {"a": 7.281, "c": 18.197}, "sites": [["Cu", "3a", 0, 0, 0], ["Mn", "3a", 0, 0, 0.2664], ["Mn", "9b", 0.1689, 0.8311, 0.4656], ["Pa", "3a", 0, 0, 0.6339], ["S", "3a", 0, 0, 0.3963], ["S", "3a", 0, 0, 0.8736], ["S", "9b", 0.1669, 0.8331, 0.7211], ["S", "9b", 0.1694, 0.8306, 0.2091]], "relaxed_in": "r²SCAN", "starting_structure": "a calculated one from the Alexandria database"}, "ground_state": {"method": "r²SCAN", "program": "dft", "energy_above_hull_meV_per_atom": 37, "band_gap_eV": 0.0, "band_gap_with_spin_orbit_eV": 0.0, "magnetic_order": "ferrimagnetic"}, "notes_on_the_results": {"notes": ["It is a half-metal in HSE06: the minority spin has a gap of 2.26 eV, with the Fermi level about 0.8 eV above the gap's lower edge.", "In r²SCAN it is a half-metal too.", "The remaining notes are on the crystal's structure and ground state.", "The ground state's Fermi level lies about 0.4 eV below a gap of about 0.3 eV, with 2 holes between them for every 14 atoms."]}, "run_times": {"this_property": ["HSE06 single point with band energies (14 atoms, 4×4×4 k-mesh, bands at 3 k-points, spin-polarised): 6.0 min on 16 vCPUs (Intel Xeon).", "HSE06 single point with band energies (14 atoms, 4×4×4 k-mesh, bands at 3 k-points, spin-polarised): 3.2 min on 32 vCPUs (Intel Xeon).", "PBEsol+U single point, 3 runs (14 atoms, 2×2×2 k-mesh, spin-polarised): 10 to 14 s each on 4 vCPUs (Intel Xeon), summing to 35 s.", "PBEsol+U search for the lowest filling of the orbitals (14 atoms, 2×2×2 k-mesh, spin-polarised, light settings): 13 s on 4 vCPUs (Intel Xeon).", "Together these used 3.4 vCPU-hours."]}}